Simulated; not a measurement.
{"series": "Ions by the loss of X from Cu(C2H4)X, in the gas", "what_changes": "the ligand X", "about": "These values are gathered from the members' own records, and the series may have further members that aren't given here. A pair of members is compared in the methods that have both. The methods disagree on it if two put it in opposite orders, each by more than any stated margin, and it's otherwise too close to tell if one is within that margin. Signs are counted likewise. A percentage is null where the mean size is within the margin. Agreement between methods doesn't show that they're right.", "quantities": [{"quantity": "the threshold at 0 K of dissociative attachment, with the electron on what is lost, in eV", "methods_and_checks": ["A threshold is the least energy that an electron has to bring for the parts at rest, with no barrier or resonance calculated, and a negative one means that the step gives out energy. Single points in PySCF, in a triple-zeta basis with diffuse functions (quadruple zeta for CCSD(T)), on ωB97X-D3(BJ) structures, with a shared spin–orbit shift and, unless the value is vertical, zero-point energy. A member may never have been made. Each ion has the lowest form that any start reached. Other isomers weren't searched for, and may lie lower. Thresholds of attachment aren't checked against measurements."], "members": [{"member": "e⁻ + CuCp(C2H4) → Cu(C2H4) + Cp⁻ (X = Cp)", "note": "ωB97M-V is 0.48 eV from CCSD(T) for this value, so the main value is unsure.", "ωB97M-V": 2.0, "PBE0-D3(BJ)": 2.0, "r²SCAN-D4": 2.31, "B2GP-PLYP-D3(BJ)": 2.19, "CCSD(T)": 2.47}, {"member": "e⁻ + CuCl(C2H4) → Cu(C2H4) + Cl⁻ (X = Cl)", "ωB97M-V": 1.56, "PBE0-D3(BJ)": 1.56, "r²SCAN-D4": 1.78, "B2GP-PLYP-D3(BJ)": 1.68, "CCSD(T)": 1.75}, {"member": "e⁻ + Cu(acac)(C2H4) → Cu(C2H4) + acac⁻ (X = acac, acetylacetonato)", "ωB97M-V": 1.97, "PBE0-D3(BJ)": 1.96, "r²SCAN-D4": 2.33, "B2GP-PLYP-D3(BJ)": 2.21}, {"member": "e⁻ + Cu(nacnac)(C2H4) → Cu(C2H4) + nacnac⁻ (X = nacnac, N,N'-dimethyl-2,4-pentanediiminato)", "ωB97M-V": 2.87, "PBE0-D3(BJ)": 2.93, "r²SCAN-D4": 3.28, "B2GP-PLYP-D3(BJ)": 3.26}], "agreement": {"margin": 0.05, "all methods": {"on_each_member's_sign": {"agree": 4, "disagree": 0}, "on_each_pair's_order": {"agree": 5, "disagree": 0, "too_close_to_tell": 1}}, "PBE0-D3(BJ) against ωB97M-V": {"on_each_member's_sign": {"agree": 4, "disagree": 0}, "on_each_pair's_order": {"agree": 5, "disagree": 0, "too_close_to_tell": 1}, "mean_difference": 0.0125, "mean_absolute_difference_as_percent_of_the_mean_size": 0.8, "mean_absolute_difference_in_changes_between_members_as_percent_of_their_mean_size": 5.3}, "r²SCAN-D4 against ωB97M-V": {"on_each_member's_sign": {"agree": 4, "disagree": 0}, "on_each_pair's_order": {"agree": 5, "disagree": 0, "too_close_to_tell": 1}, "mean_difference": 0.325, "mean_absolute_difference_as_percent_of_the_mean_size": 15.5, "mean_absolute_difference_in_changes_between_members_as_percent_of_their_mean_size": 15.7}, "B2GP-PLYP-D3(BJ) against ωB97M-V": {"on_each_member's_sign": {"agree": 4, "disagree": 0}, "on_each_pair's_order": {"agree": 5, "disagree": 0, "too_close_to_tell": 1}, "mean_difference": 0.235, "mean_absolute_difference_as_percent_of_the_mean_size": 11.2, "mean_absolute_difference_in_changes_between_members_as_percent_of_their_mean_size": 21.7}, "CCSD(T) against ωB97M-V": {"on_each_member's_sign": {"agree": 2, "disagree": 0}, "on_each_pair's_order": {"agree": 1, "disagree": 0}, "mean_difference": 0.33, "mean_absolute_difference_as_percent_of_the_mean_size": 18.5, "mean_absolute_difference_in_changes_between_members_as_percent_of_their_mean_size": 63.6}}}, {"quantity": "the threshold at 0 K of dissociative ionisation, in eV", "methods_and_checks": ["A threshold is the least energy that an electron has to bring for the parts at rest, with no barrier or resonance calculated, and a negative one means that the step gives out energy. Single points in PySCF, in a triple-zeta basis with diffuse functions (quadruple zeta for CCSD(T)), on ωB97X-D3(BJ) structures, with a shared spin–orbit shift and, unless the value is vertical, zero-point energy. A member may never have been made. Each ion has the lowest form that any start reached. Other isomers weren't searched for, and may lie lower. The check that follows covers only the members that are marked as within it. On 16 measured thresholds of dissociative ionisation (of halomethanes, three hydrides and three carbonyls), ωB97M-V is off by a mean of 0.25 eV (2.1%), which passes the limit of 3% that was set beforehand, as do its trends."], "members": [{"member": "e⁻ + CuCp(C2H4) → Cu(C2H4)⁺ + Cp + 2 e⁻ (X = Cp)", "note": "ωB97M-V is 0.54 eV from CCSD(T) for this value, so the main value is unsure. CCSD(T) is unsure, since its triples move it by 0.61 eV for this value.", "ωB97M-V": 9.59, "PBE0-D3(BJ)": 9.67, "r²SCAN-D4": 10.08, "B2GP-PLYP-D3(BJ)": 9.9, "CCSD(T)": 10.13}, {"member": "e⁻ + CuCl(C2H4) → Cu(C2H4)⁺ + Cl + 2 e⁻ (X = Cl)", "ωB97M-V": 10.95, "PBE0-D3(BJ)": 11.02, "r²SCAN-D4": 11.43, "B2GP-PLYP-D3(BJ)": 11.05, "CCSD(T)": 11.12}, {"member": "e⁻ + Cu(acac)(C2H4) → Cu(C2H4)⁺ + acac + 2 e⁻ (X = acac, acetylacetonato)", "ωB97M-V": 10.49, "PBE0-D3(BJ)": 10.59, "r²SCAN-D4": 11.11, "B2GP-PLYP-D3(BJ)": 10.89}, {"member": "e⁻ + Cu(nacnac)(C2H4) → Cu(C2H4)⁺ + nacnac + 2 e⁻ (X = nacnac, N,N'-dimethyl-2,4-pentanediiminato)", "note": "In the reference determinant of B2GP-PLYP-D3(BJ), nacnac is a mixture of spins (⟨S²⟩ is 0.94, against 0.75 for a pure doublet), which makes B2GP-PLYP-D3(BJ) less sure.", "ωB97M-V": 10.38, "PBE0-D3(BJ)": 10.52, "r²SCAN-D4": 11.02, "B2GP-PLYP-D3(BJ)": 10.98}], "agreement": {"margin": 0.05, "all methods": {"on_each_member's_sign": {"agree": 4, "disagree": 0}, "on_each_pair's_order": {"agree": 5, "disagree": 1}}, "PBE0-D3(BJ) against ωB97M-V": {"on_each_member's_sign": {"agree": 4, "disagree": 0}, "on_each_pair's_order": {"agree": 6, "disagree": 0}, "mean_difference": 0.0975, "mean_absolute_difference_as_percent_of_the_mean_size": 0.9, "mean_absolute_difference_in_changes_between_members_as_percent_of_their_mean_size": 5.5}, "r²SCAN-D4 against ωB97M-V": {"on_each_member's_sign": {"agree": 4, "disagree": 0}, "on_each_pair's_order": {"agree": 6, "disagree": 0}, "mean_difference": 0.557, "mean_absolute_difference_as_percent_of_the_mean_size": 5.4, "mean_absolute_difference_in_changes_between_members_as_percent_of_their_mean_size": 14.6}, "B2GP-PLYP-D3(BJ) against ωB97M-V": {"on_each_member's_sign": {"agree": 4, "disagree": 0}, "on_each_pair's_order": {"agree": 5, "disagree": 1}, "mean_difference": 0.353, "mean_absolute_difference_as_percent_of_the_mean_size": 3.4, "mean_absolute_difference_in_changes_between_members_as_percent_of_their_mean_size": 37.9}, "CCSD(T) against ωB97M-V": {"on_each_member's_sign": {"agree": 2, "disagree": 0}, "on_each_pair's_order": {"agree": 1, "disagree": 0}, "mean_difference": 0.355, "mean_absolute_difference_as_percent_of_the_mean_size": 3.5, "mean_absolute_difference_in_changes_between_members_as_percent_of_their_mean_size": 27.2}}}, {"quantity": "the threshold at 0 K of dissociative attachment, with the electron on what remains, in eV", "methods_and_checks": ["A threshold is the least energy that an electron has to bring for the parts at rest, with no barrier or resonance calculated, and a negative one means that the step gives out energy. Single points in PySCF, in a triple-zeta basis with diffuse functions (quadruple zeta for CCSD(T)), on ωB97X-D3(BJ) structures, with a shared spin–orbit shift and, unless the value is vertical, zero-point energy. A member may never have been made. Each ion has the lowest form that any start reached. Other isomers weren't searched for, and may lie lower. Thresholds of attachment aren't checked against measurements."], "members": [{"member": "e⁻ + CuCp(C2H4) → Cu(C2H4)⁻ (as loosely held pieces) + Cp (X = Cp)", "note": "Cu(C2H4)⁻ has 2 stretched or broken Cu–C bonds (4.22, 4.99 Å). Without the long bonds, its pieces are Cu (Hirshfeld charge -0.89) and C2H4 (Hirshfeld charge -0.11). So this value isn't comparable with an intact ion's. ωB97M-V is 0.40 eV from CCSD(T) for this value, so the main value is unsure.", "ωB97M-V": 2.8, "PBE0-D3(BJ)": 2.76, "r²SCAN-D4": 3.09, "B2GP-PLYP-D3(BJ)": 3.08, "CCSD(T)": 3.2}, {"member": "e⁻ + CuCl(C2H4) → Cu(C2H4)⁻ (as loosely held pieces) + Cl (X = Cl)", "note": "Cu(C2H4)⁻ has 2 stretched or broken Cu–C bonds (4.22, 4.99 Å). Without the long bonds, its pieces are Cu (Hirshfeld charge -0.89) and C2H4 (Hirshfeld charge -0.11). So this value isn't comparable with an intact ion's.", "ωB97M-V": 4.16, "PBE0-D3(BJ)": 4.11, "r²SCAN-D4": 4.44, "B2GP-PLYP-D3(BJ)": 4.23, "CCSD(T)": 4.18}, {"member": "e⁻ + Cu(acac)(C2H4) → Cu(C2H4)⁻ (as loosely held pieces) + acac (X = acac, acetylacetonato)", "note": "Cu(C2H4)⁻ has 2 stretched or broken Cu–C bonds (4.22, 4.99 Å). Without the long bonds, its pieces are Cu (Hirshfeld charge -0.89) and C2H4 (Hirshfeld charge -0.11). So this value isn't comparable with an intact ion's.", "ωB97M-V": 3.7, "PBE0-D3(BJ)": 3.68, "r²SCAN-D4": 4.13, "B2GP-PLYP-D3(BJ)": 4.06}, {"member": "e⁻ + Cu(nacnac)(C2H4) → Cu(C2H4)⁻ (as loosely held pieces) + nacnac (X = nacnac, N,N'-dimethyl-2,4-pentanediiminato)", "note": "Cu(C2H4)⁻ has 2 stretched or broken Cu–C bonds (4.22, 4.99 Å). Without the long bonds, its pieces are Cu (Hirshfeld charge -0.89) and C2H4 (Hirshfeld charge -0.11). So this value isn't comparable with an intact ion's. In the reference determinant of B2GP-PLYP-D3(BJ), nacnac is a mixture of spins (⟨S²⟩ is 0.94, against 0.75 for a pure doublet), which makes B2GP-PLYP-D3(BJ) less sure.", "ωB97M-V": 3.6, "PBE0-D3(BJ)": 3.61, "r²SCAN-D4": 4.03, "B2GP-PLYP-D3(BJ)": 4.16}], "agreement": {"margin": 0.05, "all methods": {"on_each_member's_sign": {"agree": 4, "disagree": 0}, "on_each_pair's_order": {"agree": 5, "disagree": 1}}, "PBE0-D3(BJ) against ωB97M-V": {"on_each_member's_sign": {"agree": 4, "disagree": 0}, "on_each_pair's_order": {"agree": 6, "disagree": 0}, "mean_difference": -0.025, "mean_absolute_difference_as_percent_of_the_mean_size": 0.8, "mean_absolute_difference_in_changes_between_members_as_percent_of_their_mean_size": 4.8}, "r²SCAN-D4 against ωB97M-V": {"on_each_member's_sign": {"agree": 4, "disagree": 0}, "on_each_pair's_order": {"agree": 6, "disagree": 0}, "mean_difference": 0.358, "mean_absolute_difference_as_percent_of_the_mean_size": 10.0, "mean_absolute_difference_in_changes_between_members_as_percent_of_their_mean_size": 14.1}, "B2GP-PLYP-D3(BJ) against ωB97M-V": {"on_each_member's_sign": {"agree": 4, "disagree": 0}, "on_each_pair's_order": {"agree": 5, "disagree": 1}, "mean_difference": 0.318, "mean_absolute_difference_as_percent_of_the_mean_size": 8.9, "mean_absolute_difference_in_changes_between_members_as_percent_of_their_mean_size": 37.1}, "CCSD(T) against ωB97M-V": {"on_each_member's_sign": {"agree": 2, "disagree": 0}, "on_each_pair's_order": {"agree": 1, "disagree": 0}, "mean_difference": 0.21, "mean_absolute_difference_as_percent_of_the_mean_size": 6.0, "mean_absolute_difference_in_changes_between_members_as_percent_of_their_mean_size": 27.9}}}]}